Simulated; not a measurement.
{"formula": "KI", "space_group": "Pm-3m", "property": "refractive index and optical absorption", "method": {"name": "r²SCAN+rVV10 by independent particles, moved to HSE06's gap, without excitons, local fields, phonons or spin–orbit coupling", "program": "dft", "known_error": "In our tests on 54 crystals with direct gaps over 1.2 eV, it missed the refractive index measured below the gap by 3% on average, while Abbe numbers were about a quarter too high, and absorption near the edge was often only half the measured."}, "notes": ["If p, d or f levels of I form a band edge, spin–orbit coupling mixes them, which can brighten a weak or forbidden transition, though not one that parity forbids.", "The onsets rest on HSE06's gap, which is too narrow in such halides, and leave out excitons, which lower a real edge and so take back part of that error. In our tests on five, that gap lay from 1.5 eV under the measured edge of absorption to 0.3 above it.", "The remaining notes are on the crystal's structure and ground state.", "A real form can lie above another if it is made at high pressure or temperature. DFT can also misrank two forms, as r²SCAN puts rutile above anatase, and hcp Co above bcc.", "The gap of a halide in r²SCAN+rVV10 is typically 25 to 35% too narrow, by our tests."], "caution": "Some of these results are doubtful; see the notes after them.", "values": {"refractive_index_at_long_wavelengths": 1.82, "electronic_permittivity": 3.32, "refractive_index_at_589_nm": 1.87, "abbe_number": 27, "onset_of_direct_absorption_at_1_per_μm_eV": 4.97, "onset_above_band_gap_eV": 0.55, "onset_of_direct_absorption_at_10_per_μm_eV": 5.57, "direct_absorption_at_589_nm_per_μm": 0, "efficiency_of_an_ideal_solar_cell_0.5_μm_thick_by_direct_absorption_percent": 0.0}, "measured": ["Measured on KI (Fm-3m): electronic permittivity 2.6 (from n squared).", "Measured on KI (Fm-3m): electronic permittivity 2.7 (table mostly at 300 K).", "Measured on KI (NaCl structure, Fm-3m): electronic permittivity 2.69 (square of refractive index).", "Measured on KI (rocksalt, Fm-3m): refractive index 1.68 (single crystal).", "Measured on KI (Fm-3m): refractive index 1.6313 (at 1770 nm, 311 K).", "Measured on KI (Fm-3m): refractive index 1.68 (single crystal, Tl-activated)."], "structure": {"cell": {"a": 4.238}, "sites": [["K", "1a", 0, 0, 0], ["I", "1b", 0.5, 0.5, 0.5]], "relaxed_in": "r²SCAN+rVV10", "starting_structure": "a calculated one from the Materials Project"}, "ground_state": {"method": "r²SCAN+rVV10", "program": "dft", "energy_above_hull_meV_per_atom": 41, "magnetic_order": "none"}, "notes_on_the_results": {"notes": ["Every transition is moved up by 0.49 eV, which makes the least direct gap 4.83 eV, as in HSE06. The band gap in HSE06 is 4.41 eV, and without phonons nothing is absorbed between the two.", "The transition across r²SCAN+rVV10's least direct gap, at M, is forbidden or nearly so: its Kane energy 2|p|²/m is under 0.01 eV. The first transition at that point whose mean Kane energy is 1 eV or more lies 1.86 eV higher.", "Up to 12 eV, the mean ε₂, smoothed by 0.1 eV, has peaks of 9.6 at 7.1 eV, 6.7 at 8.1 eV and 4.1 at 9.7 eV.", "Spin–orbit coupling, which is left out, narrows the least direct gap by 0.35 eV, and may move the onsets by as much.", "The remaining notes are on the crystal's structure and ground state.", "The crystal lies 41 meV per atom above another structure of this formula, a measured one (COD 9008654) in space group Fm-3m."]}, "run_times": {"this_property": ["HSE06 single point with band energies (2 atoms, 5×5×5 k-mesh, bands at 2 k-points): 5 s on 16 vCPUs (AMD EPYC).", "r²SCAN+rVV10 single point with independent-particle optics, 2 runs (2 atoms, 256 k-points): 5 s (1 k-point for the optics, 7 empty bands) and 9 s (14 empty bands, k·p interpolation between the k-points) on 4 vCPUs (AMD EPYC).", "Together these used 2.3 vCPU-minutes."]}}